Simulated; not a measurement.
{"formula": "Mg2V2O7", "space_group": "P-1", "property": "vacancy", "of": {"defect": "V vacancy", "site": ["V", "2i", 0.4621, 0.1524, 0.3598], "charge": 0}, "method": {"name": "r²SCAN supercell, relaxed in a fixed cell", "program": "dft", "known_error": "In 25 pure metals the vacancy's energy was 0.3 eV from the measured one on average and up to 1.1 eV off, and five vacancies other than O's in compounds with a gap were 0.2 to 1.1 eV too low; no alloy or metallic compound was checked, and of magnetic compounds only two oxides, whose O vacancies were 0.3 and 0.9 eV too high."}, "notes": ["It is in a supercell of 88 atoms that repeats every 10.5 Å.", "In the compound the chemical potential of V is at most its element's, and wherever it is lower, the vacancy costs less by as much.", "Only the neutral defect was calculated, though in a crystal with a gap a charged one may cost less.", "An element's sites are numbered in the order in which the structure lists them.", "The remaining notes are on the crystal's structure and ground state.", "A real form can lie above another if it is made at high pressure or temperature. DFT can also misrank two forms, as r²SCAN puts rutile above anatase, and hcp Co above bcc.", "In our tests on thirteen oxides of pentavalent V, the gap in r²SCAN was from 13% narrower than the measured one to 30% wider, and more often wider."], "values": {"formation_energy_with_its_atom_put_in_its_element_eV": 11.62, "the_same_with_no_atom_moved_eV": 17.29, "element_as": "bcc V (space group Im-3m)", "change_of_net_moment_muB": 1.0}, "structure": {"cell": {"a": 4.93, "b": 5.407, "c": 10.593, "alpha": 101.01, "beta": 102.38, "gamma": 98.56}, "sites": [["Mg", "2i", 0.012, 0.2896, 0.084], ["Mg", "2i", 0.0738, 0.2869, 0.5832], ["V", "2i", 0.3575, 0.2905, 0.8634], ["V", "2i", 0.4621, 0.1524, 0.3598], ["O", "2i", 0.1325, 0.4599, 0.7863], ["O", "2i", 0.1925, 0.0784, 0.933], ["O", "2i", 0.2095, 0.0543, 0.4379], ["O", "2i", 0.2642, 0.6147, 0.5402], ["O", "2i", 0.2929, 0.5813, 0.0449], ["O", "2i", 0.317, 0.2636, 0.2345], ["O", "2i", 0.3981, 0.1193, 0.7096]], "relaxed_in": "r²SCAN", "starting_structure": "a measured one from the Crystallography Open Database"}, "ground_state": {"method": "r²SCAN", "program": "dft", "energy_above_hull_meV_per_atom": 9, "magnetic_order": "none"}, "notes_on_the_results": {"notes": ["Of the sites that DFT relaxed, the cheapest is V2.", "Relaxing moves the nearest atoms: 4 O by between 0.94 Å inwards and 0.06 Å outwards. That counts only the distance from the site, and the whole move is up to 1.66 Å. The distances that shorten by 0.4 Å or more, to under 3.6 Å, are 2 O–O from 2.71 to 1.34 Å, 1 Mg–O from 4.11 to 3.05 Å, 1 Mg–O from 4.62 to 3.33 Å, 1 O–O from 2.86 to 2.25 Å, 1 O–O from 3.51 to 2.74 Å and 1 O–O from 4.52 to 3.19 Å.", "The crystal's gap in r²SCAN is 3.12 eV, and the vacancy leaves 1.0 electrons in it, about 0.6 eV above the valence band, and 1.0 empty states in it, about 2.3 eV above the valence band.", "A learned potential (PET-OMat) gave DFT its first guesses. It also pushed the atoms around this vacancy to look for other minima, and the lowest that it reached in that way led DFT to the form that counts. Such a search can miss a still lower one. From the undistorted crystal, DFT reached the same energy. 12 further starting structures for DFT had a new bond or two between the vacancy's anions. Those gave no clearly lower form. Also relaxed: V2 from a starting structure with bonded anions, 0.69 eV higher (its largest move is O's 1.65 Å, its shortest new contact is O–O at 1.29 Å and its highest filled level lies about 0.4 eV above the valence band); V1 from its first guess, 0.82 eV higher (its largest move is O's 1.76 Å, its shortest new contact is O–O at 1.24 Å and its highest filled level lies about 0.5 eV above the valence band); V1 from the undistorted crystal, 1.30 eV higher (its largest move is O's 1.05 Å, its shortest new contact is O–O at 1.33 Å and its highest filled level lies about 1.6 eV above the valence band); V1 from a starting structure with bonded anions, 1.40 eV higher; V2 from a starting structure with bonded anions, 1.47 eV higher; V1 from a starting structure with bonded anions, 1.61 eV higher; V2 from a starting structure with bonded anions, 1.99 eV higher; V1 from a starting structure with bonded anions, 2.05 eV higher.", "The remaining notes are on the crystal's structure and ground state.", "The crystal lies 9 meV per atom above another structure of this formula, a measured one (COD 9009746) in space group P2_1/c."]}, "run_times": {"this_property": ["The learned potential PET-OMat, relaxations of a supercell with a vacancy (87 atoms, 2 defect positions): 3.7 min on 16 vCPUs (Intel Xeon).", "r²SCAN relaxation in a fixed cell, 35 runs (8 k-points): from 39 s (87 atoms, 8 steps) to 2.6 min (87 atoms, 21 steps) on 16 vCPUs (AMD EPYC), summing to 61 min.", "r²SCAN single point, 38 runs: from 11 s (22 atoms, 108 k-points) to 2.5 min (87 atoms, 3×3×3 k-mesh, spin-polarised) on 16 vCPUs (AMD EPYC), summing to 38 min.", "r²SCAN single point (22 atoms, 32 k-points): 10 s on 4 vCPUs (AMD EPYC).", "Together these used 27 vCPU-hours.", "Its runs, timed or not, include those on the perfect crystal, but not any shared ones behind its element's energy."]}}